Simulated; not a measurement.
{"formula": "Th2PbC", "space_group": "R-3m", "property": "electric field gradients and quadrupole couplings", "method": {"name": "r²SCAN", "program": "dft", "known_error": "In our tests on 74 crystals, 83 quadrupole couplings of various elements lay typically 10% from the measured ones, and within 25% four times in five, though small ones can be far off."}, "notes": ["The gradients are for atoms at rest. Vzz is the tensor's principal value of largest size. A coupling is the size of eQVzz/h, for the isotope's tabulated quadrupole moment Q (Stone, IAEA, INDC(NDS)-0833, 2021).", "Spin–orbit coupling is left out, which can move the gradients at and beside Th and Pb. In our tests it moved some heavy elements' by next to nothing, and Bi's in Bi₂Se₃ by over half.", "We haven't compared a gradient at Th and Pb with measurement, so the known error doesn't cover it."], "caution": "Some of these results are doubtful; see the notes after them.", "values": {"sites": {"Th": {"Vzz_1e21_V_per_m2": 4.7, "asymmetry": 0.0, "Vzz_axis": "along c", "isotope": "229Th", "quadrupole_coupling_size_MHz": 354, "highest_NQR_line_MHz": 106}, "Pb": {"Vzz_1e21_V_per_m2": -81.6, "asymmetry": 0.0}, "C": {"Vzz_1e21_V_per_m2": -0.06, "asymmetry": 0.0}}}, "structure": {"cell": {"a": 3.768, "c": 24.948}, "sites": [["Th", "6c", 0, 0, 0.224], ["Pb", "3a", 0, 0, 0], ["C", "3b", 0, 0, 0.5]], "relaxed_in": "r²SCAN", "starting_structure": "a calculated one from the Alexandria database"}, "ground_state": {"method": "r²SCAN", "program": "dft", "energy_above_hull_meV_per_atom": 8, "magnetic_order": "none"}, "notes_on_the_results": {"notes": ["At Pb and C, a coarser mesh of k-points may change the gradient by up to a quarter, or by 0.04 × 10²¹ V/m² where it is small."]}, "run_times": {"this_property": ["r²SCAN single point with electric field gradients, 2 runs (4 atoms): 16 s (4,624 k-points) and 22 s (10,800 k-points) on 16 vCPUs (Intel Xeon)."]}}